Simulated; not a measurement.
{"formula": "RbPu2Cl5", "space_group": "I4/mcm", "property": "magnetic ground state among collinear orders", "method": {"name": "r²SCAN+U (U = 1 eV on Pu)", "program": "dft", "known_error": "Our tests don't give its error for the magnetic order of a compound of Np or Pu, and it can choose the wrong order, or give one to a crystal that really has none."}, "notes": ["The moments are spins alone, and a site's is that within a sphere whose radius is about 0.4 of its atom's shortest bond.", "The values with spin–orbit coupling rest on a further run, with no atom moved and the spins started along c. All the others leave it out. A small change in an actinide's spin doesn't show that the coupling matters little.", "In our tests, r²SCAN+U put plutonium's dihalides, Pu₂Cl₅ and Pu₂Br₅ 40 to 110 meV per atom below mixtures of the metal and the trihalide. That is doubtful, since a study of the phase diagram of Pu and PuCl₃ found no lower chloride (Los Alamos report LADC-5728).", "The moments on plutonium are the spins alone, without the orbital moment, which opposes the spin and is usually as large or larger. The real moments on plutonium, and their order, may be quite different, or they may vanish. With five 5f electrons plutonium's real moment is about 1 μB at most, and with six it is zero, so a larger spin here doesn't mean a larger real moment.", "The ground state's two gaps alone don't show whether spin–orbit coupling has inverted the bands.", "With spin–orbit coupling a gap in r²SCAN+U is usually too narrow, unless the bands are inverted, so it needn't be nearer the real one than the gap without."], "caution": "Some of these results are doubtful; see the notes after them.", "structure": {"cell": {"a": 8, "c": 14.118}, "sites": [["Rb", "4a", 0, 0, 0.25], ["Pu", "8h", 0.1524, 0.6524, 0], ["Cl", "4c", 0, 0, 0], ["Cl", "16l", 0.1493, 0.6493, 0.371]], "relaxed_in": "r²SCAN+U (U = 1 eV on Pu)", "starting_structure": "a calculated one from the Alexandria database"}, "values": {"magnetic_order": "ferromagnetic", "kind_of_order_is_decided_in_this_method": false, "net_moment_μB_per_formula_unit": 12.0, "magnetisation_T": 0.62, "site_moments_μB": {"Pu": 5.47}, "with_spin_orbit": {"sizes_of_spin_moments_μB": {"Pu": 5.29}, "net_spin_moment_μB_per_formula_unit": 11.74}, "without_it_on_the_same_k_points": {"sizes_of_spin_moments_μB": {"Pu": 5.47}, "net_spin_moment_μB_per_formula_unit": 12.0}, "list_of_orders": [{"order": "parallel spins", "energy_meV_per_magnetic_atom": 0}, {"order": "spins opposed in none of the Pu–Pu pairs at 3.45 Å, none at 4.29 Å, none at 6.07 Å and all at 7.40 Å", "energy_meV_per_magnetic_atom": 0.2}, {"order": "spins opposed in none of the Pu–Pu pairs at 3.45 Å, all at 4.29 Å, none at 6.07 Å and none at 7.40 Å", "energy_meV_per_magnetic_atom": 1.6}, {"order": "spins opposed in none of the Pu–Pu pairs at 3.45 Å, all at 4.29 Å, none at 6.07 Å and all at 7.40 Å", "energy_meV_per_magnetic_atom": 1.8}, {"order": "spins opposed in none of the Pu–Pu pairs at 3.45 Å, half at 4.29 Å, all at 6.07 Å and half at 7.40 Å", "energy_meV_per_magnetic_atom": 2.1}]}, "ground_state": {"method": "r²SCAN+U", "program": "dft", "energy_above_hull_meV_per_atom": 0}, "notes_on_the_results": {"notes": ["By their coarse meshes of k-points, the list's energies can be several meV off.", "The lowest calculated mixture of competing phases rests on the fitted energy of Pu, with which that metal's compounds can be off by 1 eV for each of its atoms. Alloys and other metal-rich compounds of Pu are left out in r²SCAN+U, and one of them might lower the mixture.", "The magnetic order is undecided, since the lowest states are too close to rank with confidence. One of them has opposed spins and no net moment, and the values are for another. The pairs that Cl bridges at over 140° are Pu–Cl–Pu at 6.07 Å (180°).", "This is the lowest state found from ten collinear starts. The list's distances and energies, per Pu, are from rougher runs with fewer k-points, on the structure relaxed from parallel spins. With the full k-points, and relaxed only where that promised a gain, the best other state lies 0.2 meV per Pu higher. The gap depends on the order: in r²SCAN+U and on the same k-points, another state, with opposed spins and no net moment, has a gap that is 0.06 eV wider. In the rougher runs, an opposed order at +2.1 meV per Pu has a gap in r²SCAN+U that is 0.22 eV wider than parallel spins'. The list leaves out further states, from +27 up.", "The electrons with a U may settle in several states, and this is the lowest that a search found in this cell."]}}